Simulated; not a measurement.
{"formula": "CrB", "space_group": "Cmcm", "property": "a calculation that gave no result", "of": {"calculation": "a swap", "settings": {"elements": "metals"}}, "method": {"name": "a swap, for the crystal as relaxed in r²SCAN", "program": "dft"}, "notes": ["The remaining notes are on the crystal's structure and ground state.", "A real form can lie above another if it is made at high pressure or temperature. DFT can also misrank two forms, as r²SCAN puts rutile above anatase, and hcp Co above bcc.", "r²SCAN puts the magnetic metals Cr, Fe and Co too low in energy beside many of their compounds, so one that has been made can seem unstable, most of all where that element is among its competing phases."], "caution": "The crystal's structure or ground state is in some doubt; see the notes after the results.", "structure": {"cell": {"a": 2.905, "b": 7.815, "c": 2.912}, "sites": [["Cr", "4c", 0, 0.1453, 0.25], ["B", "4c", 0, 0.4351, 0.25]], "relaxed_in": "r²SCAN", "starting_structure": "a measured one from the Crystallography Open Database"}, "ground_state": {"method": "r²SCAN", "program": "dft", "energy_above_hull_meV_per_atom": 7, "magnetic_order": "antiferromagnetic"}, "notes_on_the_results": {"notes": ["The calculation didn't finish.", "The remaining notes are on the crystal's structure and ground state.", "The crystal lies 7 meV per atom above another structure of this formula, one from the Materials Project in space group I4_1/amd.", "DFT often gives a metal weak moments that the real one lacks, so this one's may not be real."]}, "run_times": {"this_calculation": ["The learned potential PET-OMat, relaxations of a supercell with an antisite pair (96 atoms, 3 defect positions): 59 s on 16 vCPUs (Intel Xeon).", "r²SCAN relaxation in a fixed cell, with its SCF unconverged, 5 runs (96 atoms, 3×3×3 k-mesh, spin-polarised): 39 min to 1.7 h each on 16 vCPUs (AMD EPYC), summing to 5.3 h.", "r²SCAN relaxation in a fixed cell, unfinished (96 atoms, 3×3×3 k-mesh, spin-polarised): 5.0 h on 32 vCPUs (AMD EPYC).", "r²SCAN relaxation in a fixed cell, out of memory, 2 runs (96 atoms, 3×3×3 k-mesh, spin-polarised): 5 to 8 s each on 32 vCPUs (AMD EPYC).", "r²SCAN single point (8 atoms, 2,304 k-points, spin-polarised): 60 s on 16 vCPUs (AMD EPYC).", "r²SCAN single point (8 atoms, 324 k-points, spin-polarised): 10 s on 4 vCPUs (AMD EPYC).", "Together these used 246 vCPU-hours."]}}